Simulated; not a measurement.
{"formula": "K6Ti2O7", "space_group": "P2_1/c", "property": "second-order optical susceptibility", "method": {"name": "the symmetry of the structure as r²SCAN relaxed it, within 0.03 Å", "program": "dft", "known_error": "It is exact for that structure, but the relaxation can lose a weak distortion, and can't find one that the starting structure's symmetry forbids."}, "notes": ["The remaining notes are on the crystal's structure and ground state.", "In a wide-gap oxide of Ti, V, Nb, Ta, Mo or W, the gap in r²SCAN is typically 0 to 15% below the measured edge of absorption, by our tests."], "values": {"powder_d_pm_per_V": 0.0, "largest_d_with_pump_and_harmonic_polarised_alike_pm_per_V": 0.0}, "structure": {"cell": {"a": 6.552, "b": 9.267, "c": 11.287, "beta": 123.36}, "sites": [["K", "4e", 0.09, 0.2047, 0.2187], ["K", "4e", 0.2948, 0.526, 0.0455], ["K", "4e", 0.4428, 0.1562, 0.067], ["Ti", "4e", 0.1914, 0.6447, 0.6337], ["O", "2a", 0, 0, 0], ["O", "4e", 0.0013, 0.1986, 0.4275], ["O", "4e", 0.2618, 0.5969, 0.8065], ["O", "4e", 0.4655, 0.6745, 0.6356]], "relaxed_in": "r²SCAN", "starting_structure": "a calculated one from the Materials Project"}, "ground_state": {"method": "r²SCAN", "program": "dft", "energy_above_hull_meV_per_atom": 3, "magnetic_order": "none"}, "notes_on_the_results": {"notes": ["It is zero, since the crystal has an inversion centre.", "The remaining notes are on the crystal's structure and ground state.", "The crystal's relaxation began in space group Pc with 30 atoms in the primitive cell, and ended within 0.03 Å of the higher symmetry of space group P2_1/c."]}}